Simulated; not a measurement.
{"material": "amorphous Al₀.₉Si₀.₁O₀.₃₄N₀.₈ on GaN", "family": "amorphous insulators on GaN and silicon carbide", "design": {"channel": "GaN", "host": "Al", "guest": "Si", "share": 0.1, "nitrogen": 0.7}, "what": "one periodic stack of amorphous Al₀.₉Si₀.₁O₀.₃₄N₀.₈ and GaN(0001), with two interfaces", "formula": "Al63Ga120H18N181O26Si7", "method": "Quenched from the melt with the learned potential PET-MAD, and partly relaxed in r²SCAN with the channel's inner planes held. The barriers use this stack's line-up, HSE06 edges for the channel, and dielectric-dependent PBE0 edges for the vibrating glass. The channel is two mirrored halves, whose backs are capped with hydrogen and face each other across a gap.", "check_against_measurements": {"summary": "Barriers for holes were compared with 18 photoemission values from three groups, mostly of simple oxides on GaN. A change of insulator within one group's values was 0.63 eV off, against 1.03 eV for predicting no change, but among the metal oxides alone it was hardly better than predicting no change. Barriers for electrons failed the same check (1.6 eV off, no better than no change), and oxynitrides, the interface's own dipole and the other properties are unchecked.", "properties": {"barrier for holes": {"bar": "missed, with an error in a change of 0.63 eV, where 0.5 was allowed and predicting no change gives 1.03", "least_change_taken_as_resolved": "0.65 eV"}}, "failed": {"barrier for electrons": "an error in a change of 1.63 eV, against a bar of 0.50 and 1.60 for predicting no change"}}, "known_limit": "Against 12 measured cases on GaN and SiC, ten of this method's conduction edges were within about 0.8 eV, as often high as low. MgO's was about 3 eV too low, and that of an oxide of Al and Ti 1.5 eV too high. So a change in the barrier for electrons between insulators was no better than predicting none.", "caveats": ["By our own rule, a cell is partly crystallised if its cations' strongest Bragg peak is over half a perfect crystal's. Glassy ones have 0.15 to 0.4 of it, and some lie between.", "The hybrid's gaps of these glasses can miss those of real films by about 2 eV either way. Silica's is 9.9 eV against a measured 8.9 (Afanas'ev and Stesmans, 2000), and MgO's barriers on GaN are 2.3 eV for holes and 0.1 for electrons, against a measured 1.2 and 2.8 (Supardan and colleagues, 2019)."], "quench_ps": 13.8, "partly_crystallised": false, "strongest_bragg_peak_of_the_cations": 0.396, "barriers_ev": {"electrons": 1.89, "holes": -0.518}, "r2scan_gap_at_one_k_point_ev": 0.413, "largest_force_left_ev_angstrom": 0.092, "structure_from_learned_potential": {"lattice_angstrom": [[9.567, 5.524, 0.0], [-9.567, 5.524, 0.0], [0.0, 0.0, 48.129]], "sites_fractional": [["Ga", 0.0049, 0.495, 0.581], ["Ga", 0.1696, 0.8335, 0.5836], ["Ga", 0.005, 0.9993, 0.5823], ["Ga", 0.1731, 0.3287, 0.5844], ["Ga", 0.3394, 0.6637, 0.5829], ["Ga", 0.341, 0.1596, 0.584], ["Ga", 0.5041, 0.4933, 0.5819], ["Ga", 0.6747, 0.8337, 0.5851], ["Ga", 0.5087, 0.9972, 0.5818], ["Ga", 0.667, 0.3269, 0.583], ["Ga", 0.8422, 0.662, 0.5834], ["Ga", 0.8393, 0.1691, 0.5819], ["N", 0.1708, 0.6653, 0.57], ["N", 0.3387, 0.9949, 0.5694], ["N", 0.1741, 0.1637, 0.5703], ["N", 0.3362, 0.4953, 0.5697], ["N", 0.5071, 0.8286, 0.5697], ["N", 0.5022, 0.3266, 0.569], ["N", 0.6738, 0.6653, 0.5706], ["N", 0.838, 0.0005, 0.5705], ["N", 0.6726, 0.1654, 0.5687], ["N", 0.8363, 0.4935, 0.5695], ["N", 0.0031, 0.832, 0.5698], ["N", 0.0088, 0.3307, 0.5695], ["Ga", 0.1677, 0.6672, 0.5291], ["Ga", 0.3338, 0.9996, 0.529], ["Ga", 0.1682, 0.1668, 0.5293], ["Ga", 0.3333, 0.4993, 0.5291], ["Ga", 0.5011, 0.8325, 0.5291], ["Ga", 0.5, 0.3321, 0.5287], ["Ga", 0.6677, 0.667, 0.5296], ["Ga", 0.8333, 0.9995, 0.5292], ["Ga", 0.6671, 0.1668, 0.5285], ["Ga", 0.8331, 0.4991, 0.5288], ["Ga", 0.0004, 0.8329, 0.529], ["Ga", 0.0015, 0.3329, 0.5287], ["N", 0.0, 0.5, 0.5157], ["N", 0.1667, 0.8333, 0.5157], ["N", 0.0, 0.0, 0.5157], ["N", 0.1667, 0.3333, 0.5157], ["N", 0.3333, 0.6667, 0.5157], ["N", 0.3333, 0.1667, 0.5157], ["N", 0.5, 0.5, 0.5157], ["N", 0.6667, 0.8333, 0.5157], ["N", 0.5, 0.0, 0.5157], ["N", 0.6667, 0.3333, 0.5157], ["N", 0.8333, 0.6667, 0.5157], ["N", 0.8333, 0.1667, 0.5157], ["Ga", 0.0, 0.5, 0.475], ["Ga", 0.1667, 0.8333, 0.475], ["Ga", 0.0, 0.0, 0.475], ["Ga", 0.1667, 0.3333, 0.475], ["Ga", 0.3333, 0.6667, 0.475], ["Ga", 0.3333, 0.1667, 0.475], ["Ga", 0.5, 0.5, 0.475], ["Ga", 0.6667, 0.8333, 0.475], ["Ga", 0.5, 0.0, 0.475], ["Ga", 0.6667, 0.3333, 0.475], ["Ga", 0.8333, 0.6667, 0.475], ["Ga", 0.8333, 0.1667, 0.475], ["N", 0.1667, 0.6667, 0.4617], ["N", 0.3333, 1.0, 0.4617], ["N", 0.1667, 0.1667, 0.4617], ["N", 0.3333, 0.5, 0.4617], ["N", 0.5, 0.8333, 0.4617], ["N", 0.5, 0.3333, 0.4617], ["N", 0.6667, 0.6667, 0.4617], ["N", 0.8333, 1.0, 0.4617], ["N", 0.6667, 0.1667, 0.4617], ["N", 0.8333, 0.5, 0.4617], ["N", 0.0, 0.8333, 0.4617], ["N", 1.0, 0.3333, 0.4617], ["Ga", 0.1667, 0.6667, 0.4211], ["Ga", 0.3333, 1.0, 0.4211], ["Ga", 0.1667, 0.1667, 0.4211], ["Ga", 0.3333, 0.5, 0.4211], ["Ga", 0.5, 0.8333, 0.4211], ["Ga", 0.5, 0.3333, 0.4211], ["Ga", 0.6667, 0.6667, 0.4211], ["Ga", 0.8333, 1.0, 0.4211], ["Ga", 0.6667, 0.1667, 0.4211], ["Ga", 0.8333, 0.5, 0.4211], ["Ga", 0.0, 0.8333, 0.4211], ["Ga", 1.0, 0.3333, 0.4211], ["N", 0.0, 0.5, 0.4078], ["N", 0.1667, 0.8333, 0.4078], ["N", 0.0, 0.0, 0.4078], ["N", 0.1667, 0.3333, 0.4078], ["N", 0.3333, 0.6667, 0.4078], ["N", 0.3333, 0.1667, 0.4078], ["N", 0.5, 0.5, 0.4078], ["N", 0.6667, 0.8333, 0.4078], ["N", 0.5, 0.0, 0.4078], ["N", 0.6667, 0.3333, 0.4078], ["N", 0.8333, 0.6667, 0.4078], ["N", 0.8333, 0.1667, 0.4078], ["Ga", 0.0, 0.5, 0.3671], ["Ga", 0.1667, 0.8333, 0.3671], ["Ga", 0.0, 0.0, 0.3671], ["Ga", 0.1667, 0.3333, 0.3671], ["Ga", 0.3333, 0.6667, 0.3671], ["Ga", 0.3333, 0.1667, 0.3671], ["Ga", 0.5, 0.5, 0.3671], ["Ga", 0.6667, 0.8333, 0.3671], ["Ga", 0.5, 0.0, 0.3671], ["Ga", 0.6667, 0.3333, 0.3671], ["Ga", 0.8333, 0.6667, 0.3671], ["Ga", 0.8333, 0.1667, 0.3671], ["N", 0.1667, 0.6667, 0.3538], ["N", 0.3333, 1.0, 0.3538], ["N", 0.1667, 0.1667, 0.3538], ["N", 0.3333, 0.5, 0.3538], ["N", 0.5, 0.8333, 0.3538], ["N", 0.5, 0.3333, 0.3538], ["N", 0.6667, 0.6667, 0.3538], ["N", 0.8333, 1.0, 0.3538], ["N", 0.6667, 0.1667, 0.3538], ["N", 0.8333, 0.5, 0.3538], ["N", 0.0, 0.8333, 0.3538], ["N", 1.0, 0.3333, 0.3538], ["H", 0.3333, 1.0, 0.3326], ["H", 0.1667, 0.1667, 0.3326], ["H", 0.3333, 0.5, 0.3326], ["H", 0.5, 0.8333, 0.3326], ["H", 0.6667, 0.6667, 0.3326], ["H", 0.6667, 0.1667, 0.3326], ["H", 0.8333, 0.5, 0.3326], ["H", 0.0, 0.8333, 0.3326], ["H", 1.0, 0.3333, 0.3326], ["Ga", 0.002, 0.5033, 0.0003], ["Ga", 0.1688, 0.8382, 0.0001], ["Ga", 0.0019, 0.0037, 0.9994], ["Ga", 0.1687, 0.3379, 0.0005], ["Ga", 0.3359, 0.6702, 0.0001], ["Ga", 0.3356, 0.167, 0.0005], ["Ga", 0.5034, 0.5052, 0.9999], ["Ga", 0.6702, 0.8381, 0.9984], ["Ga", 0.5001, 0.0021, 0.0002], ["Ga", 0.6682, 0.3368, 0.0002], ["Ga", 0.8363, 0.6714, 0.9994], ["Ga", 0.8357, 0.1695, 0.9997], ["N", 0.1689, 0.6708, 0.0133], ["N", 0.3349, 0.0016, 0.0141], ["N", 0.169, 0.1696, 0.0132], ["N", 0.3362, 0.5039, 0.0137], ["N", 0.5036, 0.8366, 0.013], ["N", 0.5011, 0.3364, 0.0133], ["N", 0.6698, 0.6719, 0.013], ["N", 0.835, 0.0025, 0.0131], ["N", 0.6681, 0.1692, 0.0131], ["N", 0.8348, 0.5037, 0.0134], ["N", 0.002, 0.8372, 0.0133], ["N", 0.001, 0.336, 0.0137], ["Ga", 0.1671, 0.6673, 0.0539], ["Ga", 0.3335, 0.0, 0.0543], ["Ga", 0.1668, 0.1668, 0.0539], ["Ga", 0.3338, 0.5005, 0.0541], ["Ga", 0.5009, 0.8337, 0.0537], ["Ga", 0.5002, 0.3338, 0.054], ["Ga", 0.6673, 0.6676, 0.0536], ["Ga", 0.8334, 0.0, 0.0537], ["Ga", 0.667, 0.167, 0.0538], ["Ga", 0.8336, 0.5006, 0.0539], ["Ga", 0.0002, 0.8338, 0.0538], ["Ga", 0.0, 0.3335, 0.0541], ["N", 0.0, 0.5, 0.0673], ["N", 0.1667, 0.8333, 0.0673], ["N", 0.0, 0.0, 0.0673], ["N", 0.1667, 0.3333, 0.0673], ["N", 0.3333, 0.6667, 0.0673], ["N", 0.3333, 0.1667, 0.0673], ["N", 0.5, 0.5, 0.0673], ["N", 0.6667, 0.8333, 0.0673], ["N", 0.5, 0.0, 0.0673], ["N", 0.6667, 0.3333, 0.0673], ["N", 0.8333, 0.6667, 0.0673], ["N", 0.8333, 0.1667, 0.0673], ["Ga", 0.0, 0.5, 0.1079], ["Ga", 0.1667, 0.8333, 0.1079], ["Ga", 0.0, 0.0, 0.1079], ["Ga", 0.1667, 0.3333, 0.1079], ["Ga", 0.3333, 0.6667, 0.1079], ["Ga", 0.3333, 0.1667, 0.1079], ["Ga", 0.5, 0.5, 0.1079], ["Ga", 0.6667, 0.8333, 0.1079], ["Ga", 0.5, 0.0, 0.1079], ["Ga", 0.6667, 0.3333, 0.1079], ["Ga", 0.8333, 0.6667, 0.1079], ["Ga", 0.8333, 0.1667, 0.1079], ["N", 0.1667, 0.6667, 0.1212], ["N", 0.3333, 1.0, 0.1212], ["N", 0.1667, 0.1667, 0.1212], ["N", 0.3333, 0.5, 0.1212], ["N", 0.5, 0.8333, 0.1212], ["N", 0.5, 0.3333, 0.1212], ["N", 0.6667, 0.6667, 0.1212], ["N", 0.8333, 1.0, 0.1212], ["N", 0.6667, 0.1667, 0.1212], ["N", 0.8333, 0.5, 0.1212], ["N", 0.0, 0.8333, 0.1212], ["N", 1.0, 0.3333, 0.1212], ["Ga", 0.1667, 0.6667, 0.1619], ["Ga", 0.3333, 1.0, 0.1619], ["Ga", 0.1667, 0.1667, 0.1619], ["Ga", 0.3333, 0.5, 0.1619], ["Ga", 0.5, 0.8333, 0.1619], ["Ga", 0.5, 0.3333, 0.1619], ["Ga", 0.6667, 0.6667, 0.1619], ["Ga", 0.8333, 1.0, 0.1619], ["Ga", 0.6667, 0.1667, 0.1619], ["Ga", 0.8333, 0.5, 0.1619], ["Ga", 0.0, 0.8333, 0.1619], ["Ga", 1.0, 0.3333, 0.1619], ["N", 0.0, 0.5, 0.1752], ["N", 0.1667, 0.8333, 0.1752], ["N", 0.0, 0.0, 0.1752], ["N", 0.1667, 0.3333, 0.1752], ["N", 0.3333, 0.6667, 0.1752], ["N", 0.3333, 0.1667, 0.1752], ["N", 0.5, 0.5, 0.1752], ["N", 0.6667, 0.8333, 0.1752], ["N", 0.5, 0.0, 0.1752], ["N", 0.6667, 0.3333, 0.1752], ["N", 0.8333, 0.6667, 0.1752], ["N", 0.8333, 0.1667, 0.1752], ["Ga", 0.0, 0.5, 0.2159], ["Ga", 0.1667, 0.8333, 0.2159], ["Ga", 0.0, 0.0, 0.2159], ["Ga", 0.1667, 0.3333, 0.2159], ["Ga", 0.3333, 0.6667, 0.2159], ["Ga", 0.3333, 0.1667, 0.2159], ["Ga", 0.5, 0.5, 0.2159], ["Ga", 0.6667, 0.8333, 0.2159], ["Ga", 0.5, 0.0, 0.2159], ["Ga", 0.6667, 0.3333, 0.2159], ["Ga", 0.8333, 0.6667, 0.2159], ["Ga", 0.8333, 0.1667, 0.2159], ["N", 0.1667, 0.6667, 0.2292], ["N", 0.3333, 1.0, 0.2292], ["N", 0.1667, 0.1667, 0.2292], ["N", 0.3333, 0.5, 0.2292], ["N", 0.5, 0.8333, 0.2292], ["N", 0.5, 0.3333, 0.2292], ["N", 0.6667, 0.6667, 0.2292], ["N", 0.8333, 1.0, 0.2292], ["N", 0.6667, 0.1667, 0.2292], ["N", 0.8333, 0.5, 0.2292], ["N", 0.0, 0.8333, 0.2292], ["N", 1.0, 0.3333, 0.2292], ["H", 0.3333, 1.0, 0.2503], ["H", 0.1667, 0.1667, 0.2503], ["H", 0.3333, 0.5, 0.2503], ["H", 0.5, 0.8333, 0.2503], ["H", 0.6667, 0.6667, 0.2503], ["H", 0.6667, 0.1667, 0.2503], ["H", 0.8333, 0.5, 0.2503], ["H", 0.0, 0.8333, 0.2503], ["H", 1.0, 0.3333, 0.2503], ["Al", 0.502, 0.8342, 0.6379], ["N", 0.1514, 0.7174, 0.7624], ["Al", 0.0833, 0.2156, 0.6915], ["Al", 0.3241, 0.6675, 0.8936], ["N", 0.3069, 0.6927, 0.8562], ["Al", 0.8361, 0.5062, 0.9484], ["Al", 0.2251, 0.7726, 0.6886], ["N", 0.928, 0.8535, 0.6697], ["N", 0.3344, 0.9836, 0.9115], ["Al", 0.1888, 0.6087, 0.7393], ["Al", 0.0283, 0.7117, 0.7344], ["Al", 0.8949, 0.8218, 0.7778], ["Al", 0.4992, 0.8348, 0.9464], ["N", 0.6838, 0.8307, 0.6263], ["Al", 0.6489, 0.6829, 0.8229], ["N", 0.0673, 0.9074, 0.7994], ["O", 0.398, 0.5328, 0.6702], ["O", 0.4376, 0.0926, 0.7627], ["O", 0.8277, 0.4843, 0.9111], ["Al", 0.8679, 0.9516, 0.6455], ["N", 0.1693, 0.3415, 0.9603], ["N", 0.0762, 0.6587, 0.6662], ["N", 0.178, 0.3238, 0.6259], ["N", 0.336, 0.6714, 0.9595], ["Al", 0.9976, 0.7629, 0.6463], ["Al", 0.6765, 0.8839, 0.785], ["N", 0.6399, 0.2027, 0.8089], ["Al", 0.0222, 0.8804, 0.8402], ["Al", 0.6568, 0.3376, 0.8985], ["N", 0.8221, 0.4296, 0.6721], ["N", 0.1637, 0.8421, 0.8565], ["Si", 0.9857, 0.5002, 0.6845], ["N", 0.3375, 0.1598, 0.9597], ["Al", 0.4993, 0.0003, 0.8966], ["N", 0.5146, 0.0043, 0.8588], ["O", 0.1212, 0.4295, 0.7464], ["N", 0.1723, 0.8299, 0.6236], ["N", 0.8867, 0.674, 0.7584], ["N", 0.1597, 0.6653, 0.9093], ["Al", 0.6871, 0.5852, 0.7543], ["N", 0.3462, 0.1494, 0.6251], ["Al", 0.6688, 0.1899, 0.8461], ["N", 0.5973, 0.8159, 0.8192], ["Al", 0.5135, 0.0483, 0.7917], ["Al", 0.174, 0.6638, 0.634], ["N", 0.8404, 0.9461, 0.766], ["Al", 0.5034, 0.3235, 0.637], ["Al", 0.3492, 0.9884, 0.845], ["O", 0.9274, 0.1281, 0.6632], ["Al", 0.2598, 0.5009, 0.6929], ["Al", 0.1434, 0.1027, 0.7895], ["Al", 0.9696, 0.587, 0.7848], ["O", 0.8454, 0.204, 0.6212], ["Al", 0.9314, 0.3659, 0.7397], ["N", 0.3066, 0.6763, 0.7086], ["O", 0.8829, 0.0569, 0.9084], ["O", 0.0171, 0.0202, 0.6219], ["Al", 0.6747, 0.6519, 0.632], ["Al", 0.836, 0.7476, 0.8877], ["O", 0.8207, 0.2069, 0.8605], ["N", 0.1623, 0.8745, 0.7119], ["Al", 0.4625, 0.8379, 0.8366], ["O", 0.7052, 0.7031, 0.7863], ["Si", 0.335, 0.0018, 0.9462], ["N", 0.3392, 0.6588, 0.6237], ["Al", 0.7202, 0.3608, 0.7897], ["Al", 0.4995, 0.3375, 0.9487], ["Al", 0.7431, 0.7701, 0.6939], ["O", 0.4789, 0.9675, 0.7211], ["Al", 0.4885, 0.3414, 0.8495], ["Al", 0.8347, 0.1846, 0.8948], ["N", 0.5692, 0.491, 0.8245], ["O", 0.6085, 0.9882, 0.77], ["N", 0.6612, 0.1689, 0.9098], ["Si", 0.1478, 0.678, 0.8477], ["Al", 0.4818, 0.8453, 0.6971], ["N", 0.6535, 0.2584, 0.7276], ["O", 0.8835, 0.4093, 0.7712], ["O", 0.3412, 0.505, 0.9107], ["Si", 0.3336, 0.3501, 0.8979], ["Al", 0.9939, 0.5075, 0.8968], ["N", 0.5241, 0.0, 0.6213], ["Al", 0.3378, 0.0018, 0.7297], ["N", 0.5018, 0.3339, 0.6776], ["N", 0.9727, 0.047, 0.7117], ["Al", 0.751, 0.5252, 0.8401], ["N", 0.6645, 0.8878, 0.6897], ["Al", 0.8419, 0.0118, 0.9452], ["Al", 0.1859, 0.1557, 0.6365], ["Al", 0.0026, 0.3402, 0.9474], ["Al", 0.6771, 0.1624, 0.636], ["N", 0.6671, 0.3392, 0.9594], ["N", 0.0071, 0.8618, 0.9063], ["N", 0.344, 0.3585, 0.8642], ["N", 0.5059, 0.4867, 0.6217], ["N", 0.0034, 0.5408, 0.719], ["N", 0.671, 0.8427, 0.957], ["Al", 0.0015, 0.8439, 0.9455], ["N", 0.8414, 0.6442, 0.6235], ["N", 0.6452, 0.6216, 0.7196], ["Al", 0.1732, 0.176, 0.948], ["Al", 0.1702, 0.6733, 0.9476], ["N", 0.8397, 0.6744, 0.9588], ["Al", 0.8297, 0.4746, 0.6355], ["N", 0.3817, 0.867, 0.6657], ["Al", 0.2291, 0.3503, 0.7498], ["N", 0.3686, 0.18, 0.7241], ["Al", 0.35, 0.4979, 0.6344], ["O", 0.0066, 0.5505, 0.8619], ["O", 0.6693, 0.6395, 0.6673], ["O", 0.6959, 0.6845, 0.9092], ["Al", 0.0086, 0.3057, 0.6415], ["Al", 0.1966, 0.8246, 0.7945], ["N", 0.003, 0.5071, 0.9599], ["Al", 0.4433, 0.3975, 0.7938], ["O", 0.4737, 0.8256, 0.9095], ["Si", 0.3376, 0.25, 0.6959], ["N", 0.5848, 0.3904, 0.7684], ["Al", 0.0456, 0.0556, 0.8932], ["N", 0.2873, 0.239, 0.8077], ["N", 0.2628, 0.3485, 0.71], ["N", 0.6588, 0.3587, 0.8613], ["O", 0.1015, 0.6639, 0.8141], ["N", 0.8414, 0.167, 0.7304], ["O", 0.9759, 0.3463, 0.9105], ["Al", 0.2303, 0.1954, 0.8446], ["Al", 0.6646, 0.2949, 0.6898], ["O", 0.4955, 0.3495, 0.9116], ["N", 0.0624, 0.0485, 0.8556], ["Al", 0.5429, 0.5182, 0.6892], ["Si", 0.9384, 0.0817, 0.7446], ["Si", 0.5167, 0.2538, 0.7451], ["N", 0.1758, 0.8483, 0.9591], ["O", 0.6854, 0.1501, 0.6736], ["O", 0.827, 0.5157, 0.8091], ["O", 0.008, 0.4927, 0.6216], ["O", 0.3713, 0.1525, 0.8491], ["N", 0.0951, 0.1753, 0.761], ["N", 0.3675, 0.9129, 0.8111], ["N", 0.0038, 0.0083, 0.9589], ["Al", 0.3363, 0.506, 0.9484], ["Al", 0.1677, 0.8445, 0.8962], ["Al", 0.6725, 0.6734, 0.9448], ["N", 0.5033, 0.5064, 0.9593], ["Al", 0.6463, 0.0917, 0.7386], ["Al", 0.3525, 0.975, 0.6363], ["O", 0.3778, 0.4619, 0.7683], ["N", 0.8279, 0.7214, 0.8491], ["N", 0.8348, 0.1721, 0.9592], ["N", 0.0734, 0.3992, 0.6771], ["Al", 0.7941, 0.0765, 0.6922], ["N", 0.6633, 0.3189, 0.6235], ["Al", 0.6669, 0.1715, 0.948], ["N", 0.1936, 0.206, 0.9112], ["N", 0.4923, 0.0025, 0.9594], ["N", 0.1934, 0.1393, 0.6751], ["Al", 0.0682, 0.9676, 0.6946]]}, "structure_after_r2scan": {"lattice_angstrom": [[9.567, 5.524, 0.0], [-9.567, 5.524, 0.0], [0.0, 0.0, 48.129]], "sites_fractional": [["Ga", 0.0038, 0.4969, 0.5811], ["Ga", 0.1684, 0.8348, 0.5837], ["Ga", 0.0038, 0.0007, 0.5823], ["Ga", 0.1716, 0.3298, 0.5845], ["Ga", 0.3384, 0.6655, 0.5833], ["Ga", 0.3399, 0.161, 0.5841], ["Ga", 0.5025, 0.4948, 0.582], ["Ga", 0.6736, 0.835, 0.5851], ["Ga", 0.5075, 0.998, 0.5822], ["Ga", 0.6656, 0.3282, 0.5829], ["Ga", 0.8405, 0.663, 0.5834], ["Ga", 0.8382, 0.1709, 0.5819], ["N", 0.1702, 0.6668, 0.5699], ["N", 0.338, 0.9965, 0.5694], ["N", 0.1731, 0.1651, 0.5702], ["N", 0.3349, 0.497, 0.5697], ["N", 0.506, 0.8299, 0.5697], ["N", 0.5011, 0.3283, 0.5689], ["N", 0.6725, 0.6663, 0.5704], ["N", 0.8373, 0.0024, 0.5703], ["N", 0.6714, 0.1664, 0.5687], ["N", 0.8355, 0.4949, 0.5693], ["N", 0.0019, 0.8334, 0.5697], ["N", 0.0077, 0.3324, 0.5695], ["Ga", 0.1678, 0.6674, 0.5292], ["Ga", 0.3338, 0.9998, 0.5292], ["Ga", 0.1682, 0.1671, 0.5294], ["Ga", 0.3331, 0.4995, 0.5292], ["Ga", 0.501, 0.8327, 0.5293], ["Ga", 0.4998, 0.3323, 0.5288], ["Ga", 0.6676, 0.6672, 0.5296], ["Ga", 0.8332, 0.9998, 0.5293], ["Ga", 0.667, 0.1669, 0.5286], ["Ga", 0.833, 0.4992, 0.5289], ["Ga", 0.0002, 0.8332, 0.5291], ["Ga", 0.0015, 0.3332, 0.5288], ["N", 0.0, 0.5, 0.5157], ["N", 0.1667, 0.8333, 0.5157], ["N", 0.0, 0.0, 0.5157], ["N", 0.1667, 0.3333, 0.5157], ["N", 0.3333, 0.6667, 0.5157], ["N", 0.3333, 0.1667, 0.5157], ["N", 0.5, 0.5, 0.5157], ["N", 0.6667, 0.8333, 0.5157], ["N", 0.5, 0.0, 0.5157], ["N", 0.6667, 0.3333, 0.5157], ["N", 0.8333, 0.6667, 0.5157], ["N", 0.8333, 0.1667, 0.5157], ["Ga", 0.0, 0.5, 0.475], ["Ga", 0.1667, 0.8333, 0.475], ["Ga", 0.0, 0.0, 0.475], ["Ga", 0.1667, 0.3333, 0.475], ["Ga", 0.3333, 0.6667, 0.475], ["Ga", 0.3333, 0.1667, 0.475], ["Ga", 0.5, 0.5, 0.475], ["Ga", 0.6667, 0.8333, 0.475], ["Ga", 0.5, 0.0, 0.475], ["Ga", 0.6667, 0.3333, 0.475], ["Ga", 0.8333, 0.6667, 0.475], ["Ga", 0.8333, 0.1667, 0.475], ["N", 0.1667, 0.6667, 0.4617], ["N", 0.3333, 1.0, 0.4617], ["N", 0.1667, 0.1667, 0.4617], ["N", 0.3333, 0.5, 0.4617], ["N", 0.5, 0.8333, 0.4617], ["N", 0.5, 0.3333, 0.4617], ["N", 0.6667, 0.6667, 0.4617], ["N", 0.8333, 1.0, 0.4617], ["N", 0.6667, 0.1667, 0.4617], ["N", 0.8333, 0.5, 0.4617], ["N", 0.0, 0.8333, 0.4617], ["N", 1.0, 0.3333, 0.4617], ["Ga", 0.1667, 0.6667, 0.4211], ["Ga", 0.3333, 1.0, 0.4211], ["Ga", 0.1667, 0.1667, 0.4211], ["Ga", 0.3333, 0.5, 0.4211], ["Ga", 0.5, 0.8333, 0.4211], ["Ga", 0.5, 0.3333, 0.4211], ["Ga", 0.6667, 0.6667, 0.4211], ["Ga", 0.8333, 1.0, 0.4211], ["Ga", 0.6667, 0.1667, 0.4211], ["Ga", 0.8333, 0.5, 0.4211], ["Ga", 0.0, 0.8333, 0.4211], ["Ga", 1.0, 0.3333, 0.4211], ["N", 0.0, 0.5, 0.4078], ["N", 0.1667, 0.8333, 0.4078], ["N", 0.0, 0.0, 0.4078], ["N", 0.1667, 0.3333, 0.4078], ["N", 0.3333, 0.6667, 0.4078], ["N", 0.3333, 0.1667, 0.4078], ["N", 0.5, 0.5, 0.4078], ["N", 0.6667, 0.8333, 0.4078], ["N", 0.5, 0.0, 0.4078], ["N", 0.6667, 0.3333, 0.4078], ["N", 0.8333, 0.6667, 0.4078], ["N", 0.8333, 0.1667, 0.4078], ["Ga", 0.0, 0.5, 0.3671], ["Ga", 0.1667, 0.8333, 0.3671], ["Ga", 0.0, 0.0, 0.3671], ["Ga", 0.1667, 0.3333, 0.3671], ["Ga", 0.3333, 0.6667, 0.3671], ["Ga", 0.3333, 0.1667, 0.3671], ["Ga", 0.5, 0.5, 0.3671], ["Ga", 0.6667, 0.8333, 0.3671], ["Ga", 0.5, 0.0, 0.3671], ["Ga", 0.6667, 0.3333, 0.3671], ["Ga", 0.8333, 0.6667, 0.3671], ["Ga", 0.8333, 0.1667, 0.3671], ["N", 0.1667, 0.6667, 0.3538], ["N", 0.3333, 1.0, 0.3538], ["N", 0.1667, 0.1667, 0.3538], ["N", 0.3333, 0.5, 0.3538], ["N", 0.5, 0.8333, 0.3538], ["N", 0.5, 0.3333, 0.3538], ["N", 0.6667, 0.6667, 0.3538], ["N", 0.8333, 1.0, 0.3538], ["N", 0.6667, 0.1667, 0.3538], ["N", 0.8333, 0.5, 0.3538], ["N", 0.0, 0.8333, 0.3538], ["N", 1.0, 0.3333, 0.3538], ["H", 0.3333, 1.0, 0.3326], ["H", 0.1667, 0.1667, 0.3326], ["H", 0.3333, 0.5, 0.3326], ["H", 0.5, 0.8333, 0.3326], ["H", 0.6667, 0.6667, 0.3326], ["H", 0.6667, 0.1667, 0.3326], ["H", 0.8333, 0.5, 0.3326], ["H", 0.0, 0.8333, 0.3326], ["H", 1.0, 0.3333, 0.3326], ["Ga", 0.9956, 0.5019, 0.0002], ["Ga", 0.1623, 0.8367, 0.0001], ["Ga", 0.9953, 0.0021, 0.9994], ["Ga", 0.162, 0.3362, 0.0003], ["Ga", 0.3292, 0.6685, 0.9999], ["Ga", 0.3291, 0.1652, 0.0004], ["Ga", 0.4967, 0.5037, 0.9997], ["Ga", 0.6636, 0.8366, 0.9983], ["Ga", 0.4935, 0.0003, 0.0002], ["Ga", 0.6617, 0.3355, 0.0002], ["Ga", 0.83, 0.6699, 0.9993], ["Ga", 0.829, 0.168, 0.9997], ["N", 0.163, 0.6694, 0.0133], ["N", 0.3291, 0.0003, 0.0141], ["N", 0.1632, 0.1683, 0.0132], ["N", 0.33, 0.5025, 0.0136], ["N", 0.4975, 0.8351, 0.013], ["N", 0.495, 0.3351, 0.0133], ["N", 0.6638, 0.6704, 0.0129], ["N", 0.829, 0.0013, 0.0131], ["N", 0.6618, 0.1677, 0.0132], ["N", 0.8289, 0.5024, 0.0134], ["N", 0.996, 0.8358, 0.0133], ["N", 0.9949, 0.3347, 0.0137], ["Ga", 0.1664, 0.6671, 0.0538], ["Ga", 0.3329, 0.9999, 0.0543], ["Ga", 0.1661, 0.1667, 0.0538], ["Ga", 0.3331, 0.5003, 0.0539], ["Ga", 0.5002, 0.8335, 0.0536], ["Ga", 0.4994, 0.3337, 0.0539], ["Ga", 0.6666, 0.6675, 0.0535], ["Ga", 0.8327, 0.9999, 0.0536], ["Ga", 0.6663, 0.1668, 0.0538], ["Ga", 0.8329, 0.5006, 0.0538], ["Ga", 0.9995, 0.8336, 0.0538], ["Ga", 0.9993, 0.3334, 0.054], ["N", 0.0, 0.5, 0.0673], ["N", 0.1667, 0.8333, 0.0673], ["N", 0.0, 0.0, 0.0673], ["N", 0.1667, 0.3333, 0.0673], ["N", 0.3333, 0.6667, 0.0673], ["N", 0.3333, 0.1667, 0.0673], ["N", 0.5, 0.5, 0.0673], ["N", 0.6667, 0.8333, 0.0673], ["N", 0.5, 0.0, 0.0673], ["N", 0.6667, 0.3333, 0.0673], ["N", 0.8333, 0.6667, 0.0673], ["N", 0.8333, 0.1667, 0.0673], ["Ga", 0.0, 0.5, 0.1079], ["Ga", 0.1667, 0.8333, 0.1079], ["Ga", 0.0, 0.0, 0.1079], ["Ga", 0.1667, 0.3333, 0.1079], ["Ga", 0.3333, 0.6667, 0.1079], ["Ga", 0.3333, 0.1667, 0.1079], ["Ga", 0.5, 0.5, 0.1079], ["Ga", 0.6667, 0.8333, 0.1079], ["Ga", 0.5, 0.0, 0.1079], ["Ga", 0.6667, 0.3333, 0.1079], ["Ga", 0.8333, 0.6667, 0.1079], ["Ga", 0.8333, 0.1667, 0.1079], ["N", 0.1667, 0.6667, 0.1212], ["N", 0.3333, 1.0, 0.1212], ["N", 0.1667, 0.1667, 0.1212], ["N", 0.3333, 0.5, 0.1212], ["N", 0.5, 0.8333, 0.1212], ["N", 0.5, 0.3333, 0.1212], ["N", 0.6667, 0.6667, 0.1212], ["N", 0.8333, 1.0, 0.1212], ["N", 0.6667, 0.1667, 0.1212], ["N", 0.8333, 0.5, 0.1212], ["N", 0.0, 0.8333, 0.1212], ["N", 1.0, 0.3333, 0.1212], ["Ga", 0.1667, 0.6667, 0.1619], ["Ga", 0.3333, 1.0, 0.1619], ["Ga", 0.1667, 0.1667, 0.1619], ["Ga", 0.3333, 0.5, 0.1619], ["Ga", 0.5, 0.8333, 0.1619], ["Ga", 0.5, 0.3333, 0.1619], ["Ga", 0.6667, 0.6667, 0.1619], ["Ga", 0.8333, 1.0, 0.1619], ["Ga", 0.6667, 0.1667, 0.1619], ["Ga", 0.8333, 0.5, 0.1619], ["Ga", 0.0, 0.8333, 0.1619], ["Ga", 1.0, 0.3333, 0.1619], ["N", 0.0, 0.5, 0.1752], ["N", 0.1667, 0.8333, 0.1752], ["N", 0.0, 0.0, 0.1752], ["N", 0.1667, 0.3333, 0.1752], ["N", 0.3333, 0.6667, 0.1752], ["N", 0.3333, 0.1667, 0.1752], ["N", 0.5, 0.5, 0.1752], ["N", 0.6667, 0.8333, 0.1752], ["N", 0.5, 0.0, 0.1752], ["N", 0.6667, 0.3333, 0.1752], ["N", 0.8333, 0.6667, 0.1752], ["N", 0.8333, 0.1667, 0.1752], ["Ga", 0.0, 0.5, 0.2159], ["Ga", 0.1667, 0.8333, 0.2159], ["Ga", 0.0, 0.0, 0.2159], ["Ga", 0.1667, 0.3333, 0.2159], ["Ga", 0.3333, 0.6667, 0.2159], ["Ga", 0.3333, 0.1667, 0.2159], ["Ga", 0.5, 0.5, 0.2159], ["Ga", 0.6667, 0.8333, 0.2159], ["Ga", 0.5, 0.0, 0.2159], ["Ga", 0.6667, 0.3333, 0.2159], ["Ga", 0.8333, 0.6667, 0.2159], ["Ga", 0.8333, 0.1667, 0.2159], ["N", 0.1667, 0.6667, 0.2292], ["N", 0.3333, 1.0, 0.2292], ["N", 0.1667, 0.1667, 0.2292], ["N", 0.3333, 0.5, 0.2292], ["N", 0.5, 0.8333, 0.2292], ["N", 0.5, 0.3333, 0.2292], ["N", 0.6667, 0.6667, 0.2292], ["N", 0.8333, 1.0, 0.2292], ["N", 0.6667, 0.1667, 0.2292], ["N", 0.8333, 0.5, 0.2292], ["N", 0.0, 0.8333, 0.2292], ["N", 1.0, 0.3333, 0.2292], ["H", 0.3333, 1.0, 0.2503], ["H", 0.1667, 0.1667, 0.2503], ["H", 0.3333, 0.5, 0.2503], ["H", 0.5, 0.8333, 0.2503], ["H", 0.6667, 0.6667, 0.2503], ["H", 0.6667, 0.1667, 0.2503], ["H", 0.8333, 0.5, 0.2503], ["H", 0.0, 0.8333, 0.2503], ["H", 1.0, 0.3333, 0.2503], ["Al", 0.5025, 0.8373, 0.6394], ["N", 0.1418, 0.7142, 0.7624], ["Al", 0.0759, 0.2125, 0.6919], ["Al", 0.311, 0.6637, 0.8931], ["N", 0.2943, 0.6886, 0.856], ["Al", 0.8251, 0.5032, 0.9481], ["Al", 0.2178, 0.772, 0.6889], ["N", 0.9225, 0.8517, 0.6693], ["N", 0.3217, 0.9773, 0.9117], ["Al", 0.1778, 0.605, 0.7393], ["Al", 0.0192, 0.7095, 0.7347], ["Al", 0.8838, 0.8178, 0.7776], ["Al", 0.4881, 0.8318, 0.9461], ["N", 0.683, 0.832, 0.6258], ["Al", 0.6325, 0.677, 0.8223], ["N", 0.0552, 0.9037, 0.7992], ["O", 0.3902, 0.5297, 0.6706], ["O", 0.4359, 0.0912, 0.7619], ["O", 0.815, 0.4801, 0.911], ["Al", 0.8652, 0.9515, 0.6455], ["N", 0.1588, 0.3387, 0.9602], ["N", 0.0711, 0.6584, 0.6659], ["N", 0.1751, 0.3239, 0.6258], ["N", 0.3253, 0.6686, 0.9594], ["Al", 0.9936, 0.7626, 0.6464], ["Al", 0.6657, 0.8783, 0.7847], ["N", 0.6285, 0.1994, 0.809], ["Al", 0.0089, 0.876, 0.8398], ["Al", 0.6431, 0.3336, 0.8979], ["N", 0.8164, 0.4306, 0.6718], ["N", 0.151, 0.8376, 0.8562], ["Si", 0.9796, 0.5, 0.6844], ["N", 0.3272, 0.1569, 0.9596], ["Al", 0.4863, 0.9961, 0.8961], ["N", 0.5024, 0.9995, 0.8586], ["O", 0.1112, 0.4252, 0.7454], ["N", 0.1694, 0.8307, 0.6234], ["N", 0.8763, 0.6699, 0.7583], ["N", 0.1467, 0.6623, 0.9092], ["Al", 0.6764, 0.5826, 0.7544], ["N", 0.3432, 0.1509, 0.625], ["Al", 0.6552, 0.1862, 0.8459], ["N", 0.5824, 0.8104, 0.8185], ["Al", 0.5043, 0.0442, 0.7918], ["Al", 0.1716, 0.6652, 0.6343], ["N", 0.8276, 0.9396, 0.7651], ["Al", 0.4999, 0.3252, 0.6371], ["Al", 0.3375, 0.9863, 0.8448], ["O", 0.921, 0.1264, 0.6628], ["Al", 0.2519, 0.4979, 0.6936], ["Al", 0.1332, 0.1001, 0.7897], ["Al", 0.9576, 0.5837, 0.7849], ["O", 0.8428, 0.2078, 0.6208], ["Al", 0.9203, 0.3618, 0.7398], ["N", 0.2979, 0.6739, 0.7085], ["O", 0.8699, 0.0537, 0.9085], ["O", 0.0145, 0.0215, 0.6216], ["Al", 0.672, 0.6531, 0.6321], ["Al", 0.8227, 0.7428, 0.8872], ["O", 0.8069, 0.2036, 0.8606], ["N", 0.1545, 0.8727, 0.712], ["Al", 0.449, 0.8329, 0.8362], ["O", 0.6934, 0.6997, 0.786], ["Si", 0.324, 0.9984, 0.9461], ["N", 0.3374, 0.6607, 0.6239], ["Al", 0.7096, 0.3577, 0.7898], ["Al", 0.4887, 0.3346, 0.9483], ["Al", 0.7341, 0.7685, 0.694], ["O", 0.4722, 0.965, 0.7209], ["Al", 0.4738, 0.3367, 0.8493], ["Al", 0.8214, 0.1808, 0.8947], ["N", 0.5564, 0.4864, 0.8243], ["O", 0.5991, 0.9842, 0.77], ["N", 0.6478, 0.165, 0.9098], ["Si", 0.1358, 0.6739, 0.8473], ["Al", 0.4727, 0.8417, 0.6973], ["N", 0.6475, 0.2578, 0.7272], ["O", 0.873, 0.4061, 0.7712], ["O", 0.3261, 0.5013, 0.9105], ["Si", 0.3174, 0.3457, 0.8971], ["Al", 0.9811, 0.5037, 0.8964], ["N", 0.5218, 0.001, 0.6216], ["Al", 0.331, 0.9994, 0.7298], ["N", 0.4954, 0.333, 0.6775], ["N", 0.961, 0.0423, 0.711], ["Al", 0.7355, 0.5212, 0.8396], ["N", 0.6535, 0.8843, 0.6874], ["Al", 0.8313, 0.0095, 0.9451], ["Al", 0.1823, 0.1554, 0.6366], ["Al", 0.9918, 0.3376, 0.9471], ["Al", 0.6741, 0.1648, 0.636], ["N", 0.6569, 0.3368, 0.9595], ["N", 0.9943, 0.8579, 0.9062], ["N", 0.3296, 0.3565, 0.8637], ["N", 0.5021, 0.4882, 0.6217], ["N", 0.9954, 0.539, 0.7189], ["N", 0.6606, 0.8402, 0.9569], ["Al", 0.9908, 0.8414, 0.9453], ["N", 0.8372, 0.6444, 0.6233], ["N", 0.6361, 0.6213, 0.7195], ["Al", 0.162, 0.1727, 0.9477], ["Al", 0.1594, 0.6712, 0.9473], ["N", 0.8294, 0.6717, 0.9587], ["Al", 0.8265, 0.4755, 0.6354], ["N", 0.3748, 0.8677, 0.6659], ["Al", 0.2176, 0.3455, 0.7501], ["N", 0.3625, 0.1773, 0.7238], ["Al", 0.3461, 0.4989, 0.6348], ["O", 0.9958, 0.546, 0.8617], ["O", 0.6627, 0.6381, 0.6672], ["O", 0.6839, 0.6799, 0.9092], ["Al", 0.0039, 0.3019, 0.6421], ["Al", 0.1848, 0.8227, 0.7944], ["N", 0.9926, 0.5045, 0.9598], ["Al", 0.43, 0.3905, 0.7938], ["O", 0.4603, 0.8215, 0.9094], ["Si", 0.3307, 0.2478, 0.696], ["N", 0.5755, 0.3883, 0.7682], ["Al", 0.0323, 0.0511, 0.8927], ["N", 0.2783, 0.231, 0.808], ["N", 0.2533, 0.3438, 0.7099], ["N", 0.6456, 0.3545, 0.8609], ["O", 0.0899, 0.6607, 0.8138], ["N", 0.8315, 0.163, 0.73], ["O", 0.9625, 0.3431, 0.9105], ["Al", 0.2182, 0.19, 0.8446], ["Al", 0.6602, 0.2949, 0.6899], ["O", 0.4841, 0.3452, 0.9115], ["N", 0.0489, 0.0435, 0.8555], ["Al", 0.5366, 0.517, 0.6893], ["Si", 0.9281, 0.0769, 0.7444], ["Si", 0.5105, 0.2527, 0.7449], ["N", 0.1654, 0.8456, 0.9593], ["O", 0.6813, 0.1515, 0.6732], ["O", 0.8156, 0.5124, 0.8093], ["O", 0.0048, 0.498, 0.621], ["O", 0.3575, 0.1473, 0.8517], ["N", 0.0839, 0.1705, 0.761], ["N", 0.3555, 0.9102, 0.811], ["N", 0.9933, 0.0056, 0.9589], ["Al", 0.325, 0.5031, 0.9481], ["Al", 0.1549, 0.8413, 0.8955], ["Al", 0.6617, 0.6707, 0.9446], ["N", 0.4925, 0.5036, 0.9592], ["Al", 0.6364, 0.0898, 0.7391], ["Al", 0.349, 0.9748, 0.6367], ["O", 0.3665, 0.4563, 0.7682], ["N", 0.8149, 0.7171, 0.8491], ["N", 0.8244, 0.1698, 0.9592], ["N", 0.0666, 0.3982, 0.6768], ["Al", 0.7857, 0.0729, 0.6922], ["N", 0.6594, 0.3203, 0.6231], ["Al", 0.6555, 0.1688, 0.9478], ["N", 0.1799, 0.2014, 0.911], ["N", 0.4819, 0.9994, 0.9594], ["N", 0.187, 0.1368, 0.675], ["Al", 0.0603, 0.9644, 0.6947]]}, "definitions": "The barrier for holes is the channel's valence edge less the insulator's, and that for electrons is the insulator's conduction edge less the channel's. By our own rule, the glass's valence edge passes over one filled level for every 20 anions, which in oxides usually puts it 0.2 to 0.7 eV under the highest, and with nitrogen can put it further. Its conduction edge passes over up to as many empty levels that are spread over fewer than ten atoms.", "run_times": ["r²SCAN and HSE06 on the channel's crystal (4 atoms): 11 s on 16 vCPUs (Intel Xeon).", "melt, quench and vibrations of the glass with PET-MAD, 6 runs (131 atoms): 1,209 to 3,843 s each on 4 vCPUs (AMD EPYC, Intel Xeon).", "r²SCAN relaxation of the glass in the DFT code, 6 runs (131 atoms): 107 to 351 s each on 16 vCPUs (AMD EPYC, Intel Xeon).", "levels of the glass in the DFT code, once with HSE06 and twice with dielectric-dependent PBE0, 6 runs (131 atoms): 126 to 212 s each on 16 vCPUs (AMD EPYC, Intel Xeon).", "melt and quench of the insulator on the channel with PET-MAD, 10 runs (325 atoms): 1,555 to 1,961 s each on 16 vCPUs (AMD EPYC).", "r²SCAN relaxation of the stack in the DFT code, 10 runs (415 atoms): 449 to 1,311 s each on 16 vCPUs (Intel Xeon)."]}